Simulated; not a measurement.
{"formula": "Sc3AsS2", "space_group": "Immm", "property": "electron–phonon coupling and superconductivity", "method": {"name": "Harmonic phonons and their coupling to the electrons by linear response in r²SCAN, without spin–orbit coupling, and then the isotropic Eliashberg equations, with an assumed μ* of 0.13, the conventional value (arXiv:cond-mat/9604124), which we take at the phonons' root mean square energy", "program": "dft", "known_error": "In our tests on 39 superconductors it gave 0.3 to 5.5 times the measured transition temperature, and typically 1.3 times, on 20 its λ was typically 1.5 times the value inferred from experiment, and a few metals that hardly superconduct, or don't, got transitions of up to 12 K."}, "notes": ["The mesh of phonons stands for a supercell 11 Å wide. The electrons' smearing of 0.4 eV, with which the phonons were calculated, can hide a weak charge-density wave. For the sums over the Fermi surface, the phonons and their coupling were interpolated onto a much denser mesh.", "Our own script gets the gap at 0 K, which is Δ and not 2Δ, from the isotropic transition by Mitrović's fit, the coherence length from that gap, and the penetration depth from λ and the plasma energy, as means over directions for a crystal without defects."], "caution": "Some of these results are doubtful; see the notes after them.", "values": {"electron_phonon_coupling_lambda": 0.42, "lambda_by_the_element_that_moves": {"Sc": 0.28, "As": 0.06, "S": 0.09}, "three_lowest_branches_share_of_lambda_percent": 18, "most_strongly_coupled_share_of_the_zone_that_gives_half_of_lambda_percent": 44, "superconducting_temperature_K": 0.62, "superconducting_temperature_at_other_mu_star_K": {"0.10": 1.3, "0.16": 0.23}, "superconducting_temperature_anisotropic_K": 0.74, "superconducting_temperature_by_mcmillans_formula_K": 0.7, "superconducting_temperature_by_allen_and_dynes_formula_K": 0.71, "superconducting_gap_meV": 0.095, "london_penetration_depth_nm": 44, "coherence_length_nm": 1000, "sommerfeld_coefficient_with_phonon_enhancement_mJ_per_K2_per_mol_of_formula_units": 9.0, "states_of_both_spins_at_fermi_level_per_eV_per_atom": 0.45, "plasma_energy_eV": 5.3, "root_mean_square_fermi_speed_1e6_m_per_s": 0.67, "coupling_weighted_logarithmic_mean_phonon_energy_meV": 21, "coupling_weighted_root_mean_square_phonon_energy_meV": 24, "lambda_times_mean_square_phonon_energy_meV2": 240, "phonon_energy_below_which_half_of_lambda_lies_meV": 20, "highest_phonon_energy_meV": 38}, "structure": {"cell": {"a": 3.755, "b": 5.303, "c": 11.234}, "sites": [["Sc", "2a", 0, 0, 0], ["Sc", "4i", 0, 0, 0.3314], ["As", "2d", 0.5, 0, 0.5], ["S", "4j", 0.5, 0, 0.1665]], "relaxed_in": "r²SCAN", "starting_structure": "a calculated one from the Alexandria database"}, "ground_state": {"method": "r²SCAN", "program": "dft", "energy_above_hull_meV_per_atom": 7, "magnetic_order": "none"}, "notes_on_the_results": {"notes": ["The anisotropic transition temperature is from equations that let the gap vary over the Fermi surface, and follow the density of states away from the Fermi level. At a quarter of that temperature, the middle 90% of the states at the Fermi level have gaps of 0.067 to 0.132 meV, a spread of 61% of their mean. With a transition under 1 K, that spread is unsure, and isn't among the values.", "With an eighth of the points on the mesh for the Fermi surface, λ comes out 1% lower, and the transition within 0.1 K. The full mesh's density of states is within 3% of the converged one. The phonons' own mesh wasn't refined. The phonons were calculated directly at none of the wavevectors that would double the primitive cell, so an instability there could be missed."]}, "run_times": {"this_property": ["r²SCAN single point, 2 runs (6 atoms): 3 s (72 k-points) and 24 s (960 k-points) on 4 vCPUs (Intel Xeon).", "r²SCAN relaxation (6 atoms, 320 k-points, 2 steps): 15 s on 4 vCPUs (Intel Xeon Platinum 8259CL).", "r²SCAN DFPT electron–phonon coupling with its ground state, Boltzmann resistivity and Eliashberg equations (6 atoms, 243 k-points, 9-point q-mesh, 4,608-point fine k- and q-mesh): 81 min on 16 vCPUs (Intel Xeon).", "Together these used 22 vCPU-hours."]}}